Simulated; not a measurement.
{"formula": "Rb2UAs2Se6", "space_group": "C2/m", "property": "relaxed structure and formation energy", "method": {"name": "r²SCAN+rVV10", "program": "dft", "known_error": "On compounds of Pa to Cm in our tests, with or without rVV10, it missed over 50 measured formation enthalpies by 0.07 to 0.08 eV per atom and 147 volumes by 2.2% on average. Its competing phases and elements may have used any of our builds. Put on one zero, their energies agreed within 0.13 meV per atom in nine of ten, but about one magnetic run in fifty ended in another state."}, "notes": ["A learned potential took the relaxation's first steps, and DFT finished it. No distortion of lower symmetry was looked for, except any that an order of spins or orbitals brings, so the crystal may be unstable against one.", "The values with spin–orbit coupling rest on a further run, with no atom moved. All the others leave it out. With Pa to Cm we haven't tested the coupling's effect on the formation energy against measurement, and it can differ much between functionals and between programs.", "The hull is built from a list of measured and predicted phases of these elements, in the same method. Most of those were relaxed by a learned potential and then loosely by DFT, which in a few left the potential's cell as it was.", "In our tests the cohesive energies of Th to Cm missed by up to 1 eV per atom.", "A label such as Se1 counts that element's sites, in the structure's order.", "The formation energy is relative to bcc Rb, α-U, grey As and trigonal Se.", "Our list of phases has no other structure of this formula, so none was compared.", "Uranium has no stable isotope, so this crystal is radioactive.", "With spin–orbit coupling a gap in r²SCAN+rVV10 is usually too narrow, so it needn't be nearer the real one than the gap without."], "caution": "Some of these results are doubtful; see the notes after them.", "values": {"formation_energy_eV_per_atom": -0.827, "energy_above_hull_meV_per_atom": 123, "cohesive_energy_eV_per_atom": 3.55, "band_gap_eV": 0.56, "gap_is_direct": false, "least_direct_gap_eV": 0.59, "density_g_per_cm3": 4.76, "volume_Å3_per_atom": 32.74, "magnetic_order": "none", "formation_energy_with_spin_orbit_eV_per_atom": -0.845, "band_gap_with_spin_orbit_eV": 0.39, "least_direct_gap_with_spin_orbit_eV": 0.42, "dimensions_of_bonding": 3, "is_polar": false, "nearest_neighbours_Å": {"As–Se": 2.39, "U–Se": 2.55, "Rb–Se": 3.42}, "neighbours": {"Rb": "7 Se at 3.42 to 3.81 Å and 1 As at 3.58 Å [1 more Se at 4.15 Å]", "U": "6 Se (2 at 2.55 and 4 at 2.78 Å) [USe₆ octahedron, angles 83 to 97°]", "As": "2 Se at 2.39 Å, 1 As at 2.46 Å and 1 Rb at 3.58 Å", "Se1": "1 U at 2.55 Å and 3 Rb (1 at 3.42 and 2 at 3.81 Å)", "Se2": "1 As at 2.39 Å, 1 U at 2.78 Å and 2 Rb at 3.44 and 3.50 Å"}, "lowest_mixture_of_other_formulas": [{"formula": "RbAsSe2", "space_group": "C2/c", "share_of_atoms": 0.545, "formation_energy_eV_per_atom": -0.716, "structure_is_from": "the Materials Project"}, {"formula": "RbU2Se6", "space_group": "Immm", "share_of_atoms": 0.409, "formation_energy_eV_per_atom": -1.368, "structure_is_by_analogy": true}, {"formula": "As", "share_of_atoms": 0.045}], "energy_above_that_mixture_meV_per_atom": 123}, "structure": {"cell": {"a": 14.832, "b": 7.298, "c": 7.179, "beta": 112.02}, "sites": [["Rb", "4i", 0.2601, 0, 0.7738], ["U", "2a", 0, 0, 0], ["As", "4i", 0.4685, 0, 0.636], ["Se", "4i", 0.1735, 0, 0.2599], ["Se", "8j", 0.0757, 0.2615, 0.8172]], "relaxed_in": "r²SCAN+rVV10", "before_relaxation": {"source": "a calculated one from the Alexandria database", "space_group": "C2/m", "cell": {"a": 15.52, "b": 7.37, "c": 7.34, "beta": 112.27}, "sites": [["Rb", "4i", 0.2581, 0, 0.7728], ["U", "2a", 0, 0, 0], ["As", "4i", 0.47, 0, 0.6366], ["Se", "4i", 0.1671, 0, 0.2575], ["Se", "8j", 0.0737, 0.2614, 0.8218]]}}, "notes_on_the_results": {"notes": ["With a gap as narrow as this crystal's, r²SCAN+rVV10 can put the wrong valley lowest, as it does in Ge.", "No moments survive from a start with parallel spins.", "The band gap is indirect, from the zone-boundary point k = (1, 0, 0) to the zone-boundary point k = (1, 0, −0.5). The least direct gap lies at the zone-boundary point k = (1, 0, 0). Here k is in the reciprocal axes of the conventional cell.", "Spin–orbit coupling changes the gap by at most a third, and on average narrows the direct gaps by under a third of the least one, so the bands are taken not to be inverted by it.", "At its size, the gap in r²SCAN+rVV10 is typically 20 to 40% too narrow, by our tests, and can be under half the real one."]}, "run_times": {"relaxation_and_ground_state": ["The learned potential PET-OMat, first guess at the structure, which DFT may not use (11 atoms): 12 s on 4 vCPUs (AMD EPYC).", "r²SCAN+rVV10 single point, 2 runs (11 atoms): 7 s (36 k-points) and 13 s (30 k-points, spin-polarised) on 4 vCPUs (AMD EPYC).", "r²SCAN+rVV10 single point, 2 runs (11 atoms): 6 s (128 k-points) and 6 s (120 k-points) on 16 vCPUs (AMD EPYC).", "r²SCAN+rVV10 relaxation (11 atoms, 48 k-points, 8 steps): 52 s on 16 vCPUs (AMD EPYC).", "r²SCAN+rVV10 single point with band energies, 2 runs (11 atoms, 72 k-points): 6 s (bands at 39 k-points) and 17 s (bands at 117 k-points) on 16 vCPUs (AMD EPYC).", "r²SCAN+rVV10+SOC single point with band energies, 2 runs (11 atoms, 36 k-points): 9 s (bands at 10 k-points) and 21 s (with a search for the band edges over many further k-points) on 16 vCPUs (AMD EPYC).", "Together these used 33 vCPU-minutes."]}}